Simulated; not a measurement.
{"formula": "BaYCuTeS2", "space_group": "Cmcm", "property": "band gap", "method": {"name": "HSE06, without phonons or spin–orbit coupling, but for the values that name the coupling", "program": "dft", "known_error": "In our tests on 80 compounds of Cu or Ag, HSE06 missed the measured gap by 0.35 eV on average, and was usually too narrow."}, "notes": ["The change that spin–orbit coupling makes to the gap is from HSE06 made self-consistent with it.", "Coordinates of k are in the reciprocal axes of the conventional cell."], "structure": {"cell": {"a": 4.093, "b": 14.381, "c": 10.97}, "sites": [["Ba", "4c", 0, 0.2197, 0.25], ["Y", "4a", 0, 0, 0], ["Cu", "4c", 0, 0.5239, 0.25], ["Te", "4c", 0, 0.9099, 0.25], ["S", "8f", 0, 0.3838, 0.5758]], "relaxed_in": "r²SCAN+rVV10", "starting_structure": "a calculated one from the Open Quantum Materials Database"}, "values": {"band_gap_eV": 1.39, "gap_type": "indirect", "valence_top_at": "Γ", "conduction_bottom_at": "zone-boundary point k = (0, 1, 0)", "least_direct_gap_eV": 1.49, "least_direct_gap_at": "zone-boundary point k = (0, 1, 0)", "band_gap_with_spin_orbit_eV": 1.33, "least_direct_gap_with_spin_orbit_eV": 1.41}, "ground_state": {"method": "r²SCAN+rVV10", "program": "dft", "energy_above_hull_meV_per_atom": 66, "band_gap_eV": 0.9, "band_gap_with_spin_orbit_eV": 0.85, "magnetic_order": "none"}, "run_times": {"this_property": ["HSE06 single point with band energies (12 atoms, 81 k-points, bands at 3 k-points): 44 s on 16 vCPUs (AMD EPYC).", "HSE06 single point (12 atoms, 81 k-points): 2.3 min on 16 vCPUs (AMD EPYC).", "HSE06 single point (12 atoms, 12 k-points): 12 s on 16 vCPUs (AMD EPYC).", "HSE06+SOC single point (12 atoms, 12 k-points): 63 s on 16 vCPUs (AMD EPYC).", "Together these used 68 vCPU-minutes."]}}